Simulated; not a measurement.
{"subject": "A step of wet etching: the Ge–H bond of Ge(SiH₃)F₂–H, attacked in water by F⁻, with 3 further water molecules", "context": "The cluster is a free molecule that stands for one site of SiGe, with no lattice to hold it. The etchant is met in ammonium fluoride and buffered HF. Clusters and etchants are crossed systematically, so this needn't be a workable etch, and one step's rate isn't a film's etch rate.", "cluster_smiles": "[F][Ge:1]([F])([SiH3])[H:2]", "etchant_smiles": "[F-:3]", "numbered_atoms": "1 is the centre, 2 leaves it, and 3 or an atom like it attacks. Protons on N, O, S and halogens are free to move, so the names are of the starting forms.", "total_charge": -1, "method": {"search": "A learned potential (OrbMol-v2), with a correction for the solvent that we fitted to DFT, searched at random for the complexes, intermediates and saddles, with protons passing directly or by way of the other molecules. It kept only paths on which the named etchant breaks the named bond, though a water may bind the centre too, and which leave the cluster's other bonds whole. So an attack by another of the molecules, on another bond or on a capping group may be faster. Most of that search ran on a quicker network that we taught to copy the potential, which then refined the lowest. All structures are closed shells, so no path by way of radicals, or of the solid's own electrons and holes, was searched.", "structures_and_vibrations": "B3LYP-D4 in PySCF, in a C-PCM continuum of water with SMD's radii (but at least 2 Å for metals), then converged the lowest candidates, followed each saddle downhill to both its ends by relaxations in short steps, and gave the vibrations, by differences of its forces. Its basis is def2-SVP on H to F, and def2-TZVP on heavier atoms without the main groups' f functions, with diffuse functions on N, chalcogens and halogens. Every structure, vibration and energy here is from DFT or beyond. ", "energies": "Final energies are single points by PySCF, in the def2-TZVPD basis with density fitting, in SMD's continuum of water at 25 °C, with SMD18's radii for Br and I and at least 2 Å for each metal. Elements past Kr have def2's scalar-relativistic core potentials, and there is no other relativity, no spin–orbit coupling and no counterpoise correction. The second continuum is C-PCM, with 1.2 times the van der Waals radii (1.32 Å for H, and at least 2.4 Å for metals) and no surface tensions. The values in a vacuum are on the same structures. There most ions with two or more negative charges don't bind their last electrons, which only the basis holds in. CCSD(T) is a composite estimate of its basis limit in a vacuum, with ωB97M-V's solvation energy added: Hartree–Fock in quadruple zeta, MP2's correlation extrapolated from triple and quadruple zeta (both by PySCF), and Psi4's DLPNO-CCSD(T) less its local MP2 in triple zeta, with its normal cut-offs, but for a tight one on pairs and looser ones on triples. The bases are jun-cc-pV(n+d)Z for H, B to F and Al to Cl, cc-pwCVnZ for the d block, and aug-cc-pwCVnZ less its highest diffuse shell for the heavier p block, with core potentials from Cu on. The d block's outer cores and the heavier p block's d shells are correlated, and other cores are frozen. On 14 small reactions of ours, the local approximation was 0.014 eV (0.6% of their mean size) from canonical CCSD(T) on average, and at most 0.04 eV (3%), and bound every complex a little too weakly.", "charges_and_bond_orders": "Charges, Wiberg's bond orders (both in intrinsic atomic orbitals) and frontier levels are ωB97M-V's in SMD. Atoms are numbered by their lines in that point's own structure, and angles are in degrees.", "free_energies": "A free energy adds to each method's energy the zero-point and thermal terms of a rigid rotor and harmonic oscillator, with Grimme's free-rotor entropy for soft modes, at 1 mol/L. Each state is the lowest arrangement that was found for it, with no symmetry number or entropy of conformers, so values are for one bond. Changes of conformer and of hydrogen bonds, the moves of protons away from an intermediate's centre or within the reactants' and products' complexes, and a metal's uptake of water are all taken to be fast.", "barriers_and_rates": "The barrier is the largest rise in free energy along the path, from the separate reactants, their complex, or any intermediate that is reached before that rise's top. B3LYP-D4, with estimated thermal terms, judges which minima off the path are so reached. But where such a minimum seemed deep enough to raise the barrier, and its way in lay within about 30 kJ/mol of that top, ωB97M-V at 25 °C settles it for all methods. Every method's barrier is along the path that is lowest by ωB97M-V, which needn't be its own lowest. Rates are Eyring's, with no tunnelling or recrossing. The continuum is that of pure water at 25 °C at every temperature, which is a rough stand-in for a hot or concentrated bath, and its own entropy is counted in the energy. Bringing molecules together costs a gas's entropy here, so a barrier from the separate reactants probably grows too fast with temperature, by roughly 15 kJ/mol in 100 K, and these rates give no reliable activation energy."}, "known_errors": "These calculations missed their check against measurements, in every method. On 31 measured rates of molecules in water, ωB97M-V's barriers are 13 kJ/mol (17%) off on average, which is over a hundredfold in rate. It orders 49 of 53 clearly different pairs of molecules' rates rightly, but its differences are about as far off as the measured ones are large. Against 19 etch rates of Si, Ge and their compounds, each taken as one site's barrier, it's 27 kJ/mol (30%) off, and orders only 16 of 21 clear pairs rightly, so it doesn't predict selectivities. Its 22 activation energies are 30 kJ/mol (51%) too low on average. No molecule tested an oxidation, fluoride's attack on Si, or any bond of Si or Ge but Si–O, and nothing tested HfO₂, ZrO₂, a low-k film or any III–V compound but AlN. For bonds of Ge, ωB97M-V rightly makes SiGe slower than Si in TMAH, but with a barrier 40 kJ/mol (46%) too high. That of Ge in H₂O₂ is 57 (83%) too high, which wrongly makes it slower than Si there, though it really etches far faster. In our own tests, three new searches in place of the one, with an earlier and less thorough way of following them up, moved 102 barriers by 4 kJ/mol (6%) on average, 13 of them by over 10, and by at most 26. Converging and vibrating the structures again in a triple-zeta basis on every atom moved 21 smaller cases' barriers by 1.2 kJ/mol (1.4%) on average, and by at most 4. The forces leave out the grid's response. Adding it, on a finer grid, moved 34 structures' free energies by 0.3 kJ/mol on average (0.4% of a typical barrier), and by at most 3.", "separate_reactants": {"about": "The zero of every level is the cluster alone at 1 mol/L, and the etchant together with its waters at 1 mol/L, each in the continuum.", "cluster": {"centre": "Ge2", "centre's_charge": 1.15, "centre's_neighbours": [{"atoms": "Ge2–H5", "group": "H, which leaves", "length_ang": 1.532, "bond_order": 0.91, "charge": -0.08}, {"atoms": "Ge2–F1", "group": "F", "length_ang": 1.792, "bond_order": 0.61, "charge": -0.59, "hydrogen_bonds_accepted": 0, "angle_from_the_leaving_atom": 105}, {"atoms": "Ge2–F3", "group": "F", "length_ang": 1.792, "bond_order": 0.61, "charge": -0.59, "hydrogen_bonds_accepted": 0, "angle_from_the_leaving_atom": 105}, {"atoms": "Ge2–Si4", "group": "SiH₃", "length_ang": 2.399, "bond_order": 0.94, "charge": 0.45, "angle_from_the_leaving_atom": 128}], "highest_filled_eV": -10.631, "lowest_empty_eV": 1.048}, "etchant_with_its_waters": {"molecules": "F⁻ + 3 H₂O", "highest_filled_eV": -11.043, "imaginary_modes_counted_as_real_per_cm": ["44i"]}}, "mechanism": "associative: the centre takes a new group, and the bond breaks afterwards", "lowest_path_found": [{"point": "the reactants' complex", "molecules": "GeSiH₄F₂ + F⁻ + 3 H₂O", "free_energy_at_25_C_kJ_per_mol": {"ωB97M-V": 33.1, "PBE0-D3(BJ)": 38.1, "r²SCAN-D4": 31.8, "LC-ωPBE-D3(BJ)": 39.0, "CCSD(T)": 39.7, "ωB97M-V in C-PCM": 29.4}, "energy_without_thermal_terms_by_ωB97M-V_kJ_per_mol": -29.3, "centre": "Ge2", "centre's_charge": 1.1, "centre's_neighbours": [{"atoms": "Ge2–H5", "group": "H, which leaves", "length_ang": 1.528, "bond_order": 0.91, "charge": -0.08}, {"atoms": "Ge2–F1", "group": "F", "length_ang": 1.802, "bond_order": 0.6, "charge": -0.6, "hydrogen_bonds_accepted": 0, "angle_from_the_leaving_atom": 103}, {"atoms": "Ge2–F3", "group": "F", "length_ang": 1.819, "bond_order": 0.57, "charge": -0.59, "hydrogen_bonds_accepted": 1, "angle_from_the_leaving_atom": 102}, {"atoms": "Ge2–Si4", "group": "SiH₃", "length_ang": 2.385, "bond_order": 0.94, "charge": 0.48, "angle_from_the_leaving_atom": 134}]}, {"point": "held point 1", "what": "No lower saddle was found for this part, in which Ge2–F6 forms. In its place this is the structure relaxed with Ge2–F6 held apart, from which DFT falls to the bonded side when it's let go.", "force_left_on_that_bond_eV_per_ang": 0.14, "free_energy_at_25_C_kJ_per_mol": {"ωB97M-V": 30.0, "PBE0-D3(BJ)": 32.8, "r²SCAN-D4": 28.7, "LC-ωPBE-D3(BJ)": 33.6, "CCSD(T)": 32.3, "ωB97M-V in C-PCM": 35.5}, "energy_without_thermal_terms_by_ωB97M-V_kJ_per_mol": -29.7, "note": "By ωB97M-V, with the thermal terms, it lies under a neighbouring minimum, and so is no barrier from that side.", "centre": "Ge2", "centre's_charge": 1.13, "centre's_neighbours": [{"atoms": "Ge2–H5", "group": "H, which leaves", "length_ang": 1.532, "bond_order": 0.91, "charge": -0.08}, {"atoms": "Ge2–F1", "group": "F", "length_ang": 1.802, "bond_order": 0.6, "charge": -0.58, "hydrogen_bonds_accepted": 1, "angle_from_the_leaving_atom": 104}, {"atoms": "Ge2–F3", "group": "F", "length_ang": 1.794, "bond_order": 0.61, "charge": -0.59, "hydrogen_bonds_accepted": 0, "angle_from_the_leaving_atom": 104}, {"atoms": "Ge2–Si4", "group": "SiH₃", "length_ang": 2.4, "bond_order": 0.94, "charge": 0.46, "angle_from_the_leaving_atom": 130}, {"atoms": "Ge2–F6", "group": "F", "length_ang": 3.365, "bond_order": 0, "charge": -0.69, "hydrogen_bonds_accepted": 3, "angle_from_the_leaving_atom": 79}]}, {"point": "intermediate 1", "what": "an adduct", "molecules": "GeSiH₄F₃⁻ + 3 H₂O", "free_energy_at_25_C_kJ_per_mol": {"ωB97M-V": 4.9, "PBE0-D3(BJ)": 11.5, "r²SCAN-D4": 2.1, "LC-ωPBE-D3(BJ)": 11.8, "CCSD(T)": 17.7, "ωB97M-V in C-PCM": -4.7}, "energy_without_thermal_terms_by_ωB97M-V_kJ_per_mol": -67.8, "centre": "Ge2", "centre's_charge": 1.12, "centre's_neighbours": [{"atoms": "Ge2–H5", "group": "H, which leaves", "length_ang": 1.531, "bond_order": 0.9, "charge": -0.12}, {"atoms": "Ge2–F1", "group": "F", "length_ang": 1.969, "bond_order": 0.39, "charge": -0.66, "hydrogen_bonds_accepted": 1, "angle_from_the_leaving_atom": 90}, {"atoms": "Ge2–F3", "group": "F", "length_ang": 1.805, "bond_order": 0.59, "charge": -0.6, "hydrogen_bonds_accepted": 0, "angle_from_the_leaving_atom": 111}, {"atoms": "Ge2–Si4", "group": "SiH₃", "length_ang": 2.388, "bond_order": 0.94, "charge": 0.41, "angle_from_the_leaving_atom": 135}, {"atoms": "Ge2–F6", "group": "F", "length_ang": 1.947, "bond_order": 0.41, "charge": -0.66, "hydrogen_bonds_accepted": 1, "angle_from_the_leaving_atom": 91}]}, {"point": "saddle 1", "what": "Between the two ends of its descents, Ge2–O8 forms, Ge2–H5 breaks, H13 moves from O7 to O9, H14 moves from O8 to O7 and H17 moves from O9 to H5.", "unstable_mode_per_cm": "983i", "that_mode_mostly_changes": ["H5–H17", "O9–H17"], "free_energy_at_25_C_kJ_per_mol": {"ωB97M-V": 138.2, "PBE0-D3(BJ)": 131.2, "r²SCAN-D4": 105.0, "LC-ωPBE-D3(BJ)": 145.7, "CCSD(T)": 171.6, "ωB97M-V in C-PCM": 130.3}, "energy_without_thermal_terms_by_ωB97M-V_kJ_per_mol": 74.9, "centre": "Ge2", "centre's_charge": 1.3, "centre's_neighbours": [{"atoms": "Ge2–H5", "group": "H, which leaves", "length_ang": 1.766, "bond_order": 0.43, "charge": -0.27}, {"atoms": "Ge2–F1", "group": "F", "length_ang": 1.897, "bond_order": 0.44, "charge": -0.68, "hydrogen_bonds_accepted": 0, "angle_from_the_leaving_atom": 90}, {"atoms": "Ge2–F3", "group": "F", "length_ang": 1.919, "bond_order": 0.43, "charge": -0.68, "hydrogen_bonds_accepted": 0, "angle_from_the_leaving_atom": 87}, {"atoms": "Ge2–Si4", "group": "SiH₃", "length_ang": 2.415, "bond_order": 0.87, "charge": 0.36, "angle_from_the_leaving_atom": 92}, {"atoms": "Ge2–F6", "group": "F", "length_ang": 1.902, "bond_order": 0.44, "charge": -0.67, "hydrogen_bonds_accepted": 0, "angle_from_the_leaving_atom": 177}, {"atoms": "Ge2–O8", "group": "OH", "length_ang": 1.888, "bond_order": 0.59, "charge": -0.85, "hydrogen_bonds_accepted": 1, "angle_from_the_leaving_atom": 89}], "other_changing_bonds": [{"atoms": "H5–H17", "length_ang": 1.043, "bond_order": 0.34}, {"atoms": "O7–H13", "length_ang": 1.517, "bond_order": 0.2}, {"atoms": "O9–H13", "length_ang": 1.036, "bond_order": 0.64}, {"atoms": "O9–H17", "length_ang": 1.184, "bond_order": 0.46}]}, {"point": "the products' complex", "molecules": "GeSiH₄OF₃⁻ + H₂ + 2 H₂O", "free_energy_at_25_C_kJ_per_mol": {"ωB97M-V": -28.7, "PBE0-D3(BJ)": -16.3, "r²SCAN-D4": -36.1, "LC-ωPBE-D3(BJ)": -18.9, "CCSD(T)": -16.3, "ωB97M-V in C-PCM": -41.1}, "energy_without_thermal_terms_by_ωB97M-V_kJ_per_mol": -75.6, "centre": "Ge2", "centre's_charge": 1.43, "centre's_neighbours": [{"atoms": "Ge2–H5", "group": "H₂, which leaves", "length_ang": 3.817, "bond_order": 0, "charge": 0.0}, {"atoms": "Ge2–F1", "group": "F", "length_ang": 1.92, "bond_order": 0.42, "charge": -0.64, "hydrogen_bonds_accepted": 1}, {"atoms": "Ge2–F3", "group": "F", "length_ang": 1.889, "bond_order": 0.47, "charge": -0.67, "hydrogen_bonds_accepted": 0}, {"atoms": "Ge2–Si4", "group": "SiH₃", "length_ang": 2.39, "bond_order": 0.91, "charge": 0.4}, {"atoms": "Ge2–F6", "group": "F", "length_ang": 1.799, "bond_order": 0.58, "charge": -0.6, "hydrogen_bonds_accepted": 0}, {"atoms": "Ge2–O8", "group": "OH", "length_ang": 1.816, "bond_order": 0.71, "charge": -0.84, "hydrogen_bonds_accepted": 1}]}], "barrier": {"at_25_C_kJ_per_mol": {"ωB97M-V": 138.2, "PBE0-D3(BJ)": 131.2, "r²SCAN-D4": 105.0, "LC-ωPBE-D3(BJ)": 145.7, "CCSD(T)": 171.6, "ωB97M-V in C-PCM": 135.1}, "range_over_the_methods_kJ_per_mol": 66.6, "that_range_as_percent_of_ωB97M-V's_barrier": 48, "by_ωB97M-V_it_runs": "from the separate reactants to saddle 1", "its_parts_by_ωB97M-V_kJ_per_mol": {"energy_in_a_vacuum": 61.0, "the_continuum": 13.9, "zero_point_energy": -0.3, "thermal_enthalpy": -6.4, "minus_T_times_entropy": 70.1}, "the_same_rise_by_the_structures'_B3LYP-D4_kJ_per_mol": 148.3}, "rates": [{"celsius": 25, "barrier_by_ωB97M-V_kJ_per_mol": 138.2, "log10_of_the_rate_per_second_with_1_mol_per_L_of_etchant": {"ωB97M-V": -11.4, "PBE0-D3(BJ)": -10.2, "r²SCAN-D4": -5.6, "LC-ωPBE-D3(BJ)": -12.7, "CCSD(T)": -17.3, "ωB97M-V in C-PCM": -10.9}, "log10_of_the_dilute_rate_constant_from_the_separate_reactants_by_ωB97M-V_L_per_mol_s": -11.4}, {"celsius": 80, "barrier_by_ωB97M-V_kJ_per_mol": 150.4, "log10_of_the_rate_per_second_with_1_mol_per_L_of_etchant": {"ωB97M-V": -9.4, "PBE0-D3(BJ)": -8.3, "r²SCAN-D4": -4.5, "LC-ωPBE-D3(BJ)": -10.5, "CCSD(T)": -14.3, "ωB97M-V in C-PCM": -8.2}}], "another_path": {"mechanism": "associative: the centre takes a new group, and the bond breaks afterwards", "points": ["the reactants' complex", "held point 1", "intermediate 1", {"point": "saddle 2", "what": "Between the two ends of its descents, Ge2–O7 forms.", "unstable_mode_per_cm": "60i", "that_mode_mostly_changes": ["Ge2–O7"], "free_energy_at_25_C_kJ_per_mol": {"ωB97M-V": 57.9, "PBE0-D3(BJ)": 66.9, "r²SCAN-D4": 52.0, "LC-ωPBE-D3(BJ)": 72.4, "CCSD(T)": 77.5, "ωB97M-V in C-PCM": 44.6}, "energy_without_thermal_terms_by_ωB97M-V_kJ_per_mol": -15.7, "centre": "Ge2", "centre's_charge": 1.15, "centre's_neighbours": [{"atoms": "Ge2–H5", "group": "H, which leaves", "length_ang": 1.575, "bond_order": 0.83, "charge": -0.2}, {"atoms": "Ge2–F1", "group": "F", "length_ang": 1.825, "bond_order": 0.55, "charge": -0.63, "hydrogen_bonds_accepted": 0, "angle_from_the_leaving_atom": 96}, {"atoms": "Ge2–F3", "group": "F", "length_ang": 2.0, "bond_order": 0.36, "charge": -0.65, "hydrogen_bonds_accepted": 1, "angle_from_the_leaving_atom": 167}, {"atoms": "Ge2–Si4", "group": "SiH₃", "length_ang": 2.405, "bond_order": 0.91, "charge": 0.4, "angle_from_the_leaving_atom": 108}, {"atoms": "Ge2–F6", "group": "F", "length_ang": 1.868, "bond_order": 0.5, "charge": -0.6, "hydrogen_bonds_accepted": 1, "angle_from_the_leaving_atom": 87}, {"atoms": "Ge2–O7", "group": "OH₂", "length_ang": 2.814, "bond_order": 0.1, "charge": -0.8, "hydrogen_bonds_accepted": 0, "angle_from_the_leaving_atom": 85}]}, {"point": "intermediate 2", "what": "an adduct", "molecules": "GeSiH₆OF₃⁻ + 2 H₂O", "free_energy_at_25_C_kJ_per_mol": {"ωB97M-V": 56.2, "PBE0-D3(BJ)": 63.9, "r²SCAN-D4": 47.6, "LC-ωPBE-D3(BJ)": 70.0, "CCSD(T)": 80.2, "ωB97M-V in C-PCM": 42.3}, "energy_without_thermal_terms_by_ωB97M-V_kJ_per_mol": -20.0, "centre": "Ge2", "centre's_charge": 1.15, "centre's_neighbours": [{"atoms": "Ge2–H5", "group": "H, which leaves", "length_ang": 1.57, "bond_order": 0.83, "charge": -0.2}, {"atoms": "Ge2–F1", "group": "F", "length_ang": 1.968, "bond_order": 0.39, "charge": -0.64, "hydrogen_bonds_accepted": 1, "angle_from_the_leaving_atom": 165}, {"atoms": "Ge2–F3", "group": "F", "length_ang": 1.913, "bond_order": 0.44, "charge": -0.63, "hydrogen_bonds_accepted": 1, "angle_from_the_leaving_atom": 87}, {"atoms": "Ge2–Si4", "group": "SiH₃", "length_ang": 2.42, "bond_order": 0.9, "charge": 0.35, "angle_from_the_leaving_atom": 107}, {"atoms": "Ge2–F6", "group": "F", "length_ang": 1.858, "bond_order": 0.5, "charge": -0.65, "hydrogen_bonds_accepted": 0, "angle_from_the_leaving_atom": 97}, {"atoms": "Ge2–O8", "group": "OH₂", "length_ang": 2.277, "bond_order": 0.27, "charge": -0.73, "hydrogen_bonds_accepted": 0, "angle_from_the_leaving_atom": 85}]}, {"point": "saddle 3", "what": "Between the two ends of its descents, Ge2–H5 breaks, H13 moves from O7 to O9, H15 moves from O8 to H5 and H17 moves from O9 to O8.", "unstable_mode_per_cm": "1015i", "that_mode_mostly_changes": ["H5–H15", "O8–H15"], "free_energy_at_25_C_kJ_per_mol": {"ωB97M-V": 142.2, "PBE0-D3(BJ)": 134.2, "r²SCAN-D4": 108.9, "LC-ωPBE-D3(BJ)": 148.4, "CCSD(T)": 176.3, "ωB97M-V in C-PCM": 135.4}, "energy_without_thermal_terms_by_ωB97M-V_kJ_per_mol": 76.6, "centre": "Ge2", "centre's_charge": 1.32, "centre's_neighbours": [{"atoms": "Ge2–H5", "group": "H, which leaves", "length_ang": 1.772, "bond_order": 0.42, "charge": -0.25}, {"atoms": "Ge2–F1", "group": "F", "length_ang": 1.91, "bond_order": 0.44, "charge": -0.68, "hydrogen_bonds_accepted": 0, "angle_from_the_leaving_atom": 84}, {"atoms": "Ge2–F3", "group": "F", "length_ang": 1.87, "bond_order": 0.47, "charge": -0.65, "hydrogen_bonds_accepted": 0, "angle_from_the_leaving_atom": 82}, {"atoms": "Ge2–Si4", "group": "SiH₃", "length_ang": 2.42, "bond_order": 0.87, "charge": 0.33, "angle_from_the_leaving_atom": 96}, {"atoms": "Ge2–F6", "group": "F", "length_ang": 1.882, "bond_order": 0.47, "charge": -0.66, "hydrogen_bonds_accepted": 0, "angle_from_the_leaving_atom": 168}, {"atoms": "Ge2–O7", "group": "OH", "length_ang": 1.926, "bond_order": 0.55, "charge": -0.88, "hydrogen_bonds_accepted": 1, "angle_from_the_leaving_atom": 93}], "other_changing_bonds": [{"atoms": "H5–H15", "length_ang": 1.021, "bond_order": 0.37}, {"atoms": "O8–H15", "length_ang": 1.205, "bond_order": 0.44}, {"atoms": "O8–H17", "length_ang": 1.034, "bond_order": 0.64}, {"atoms": "O9–H17", "length_ang": 1.524, "bond_order": 0.2}]}, "the products' complex"], "barrier_at_25_C_kJ_per_mol": {"ωB97M-V": 142.2, "PBE0-D3(BJ)": 134.2, "r²SCAN-D4": 108.9, "LC-ωPBE-D3(BJ)": 148.4, "CCSD(T)": 176.3, "ωB97M-V in C-PCM": 140.1}}, "net_reaction": {"about": "That bond's reaction with the neutral reagent, between separate molecules in the continuum with no explicit water, each at 1 mol/L but for water, which is pure. Against eight measured equilibria, ωB97M-V's net reactions are 28 kJ/mol (109%) too favourable for the four in which HF replaces a borate's OH, and 6 (47%) off on average for the rest. Against the NBS tables (Wagman et al., J. Phys. Chem. Ref. Data 11, Suppl. 2, 1982), ωB97M-V in SMD hydrates a lone HF 14 kJ/mol (43%) too weakly, and a water 4 kJ/mol (16%) too strongly, which by itself makes the side with HF too high.", "smiles": "F + [F][GeH]([F])[SiH3] >> [F][Ge]([F])([F])[SiH3] + [H][H]", "free_energy_at_25_C_kJ_per_mol": {"ωB97M-V": -42.7, "PBE0-D3(BJ)": -34.5, "r²SCAN-D4": -50.6, "LC-ωPBE-D3(BJ)": -36.8, "CCSD(T)": -37.4, "ωB97M-V in C-PCM": -47.6}, "energy_without_thermal_terms_by_ωB97M-V_kJ_per_mol": -38.9}, "starts_in_the_search": 7824, "series": ["Ge–H, with F or SiH₃ on the centre, in which what changes is the number of SiH₃ groups on the centre", "Ge(SiH₃)–H, with H or F on the centre, in which what changes is the number of F groups on the centre", "Ge(SiH₃)F₂–H with each etchant"], "structures_ang": {"the separate cluster": ["F -2.261 0.226 0.529", "Ge -0.647 0.895 0.132", "F -0.197 1.539 1.743", "Si 0.812 -0.946 -0.356", "H -0.934 2.135 -0.721", "H 2.183 -0.404 -0.483", "H 0.347 -1.556 -1.623", "H 0.698 -1.888 0.780"], "the reactants' complex": ["F -1.998 1.984 -1.234", "Ge -1.076 0.549 -0.652", "F -1.872 -0.711 -1.693", "Si 1.165 0.755 -1.441", "H -1.688 0.269 0.720", "F 1.068 0.545 1.205", "O -0.010 2.802 1.852", "O 0.619 -1.964 1.421", "O -0.289 -3.052 -0.958", "H 1.008 0.854 -2.921", "H 1.945 -0.462 -1.148", "H 1.772 2.014 -0.965", "H -0.909 2.580 2.133", "H 0.413 1.921 1.643", "H 0.792 -0.975 1.373", "H -0.051 -2.071 2.112", "H 0.018 -2.638 -0.115", "H -0.906 -2.402 -1.333"], "held point 1": ["F 2.094 0.336 2.032", "Ge 1.103 -1.064 1.482", "F 1.343 -2.130 2.905", "Si -1.194 -0.370 1.444", "H 1.951 -1.710 0.382", "F -0.023 0.577 -1.231", "O -2.393 1.530 -1.668", "O 1.699 2.236 -0.195", "O 0.205 -1.833 -2.162", "H -1.741 -0.805 2.754", "H -1.894 -1.065 0.346", "H -1.234 1.101 1.341", "H -1.475 1.169 -1.519", "H -2.396 1.832 -2.588", "H 1.971 1.795 0.625", "H 1.042 1.606 -0.599", "H 0.807 -2.295 -1.560", "H 0.135 -0.911 -1.788"], "intermediate 1": ["F 0.925 0.829 2.087", "Ge 1.299 0.848 0.154", "F 2.576 2.079 0.492", "Si -0.852 1.787 -0.284", "H 1.868 -0.570 0.259", "F 1.797 0.929 -1.727", "O 0.402 -1.274 -2.653", "O -0.624 -1.334 2.310", "O -1.175 -1.761 -0.368", "H -1.311 1.444 -1.651", "H -0.714 3.263 -0.174", "H -1.841 1.318 0.715", "H -0.125 -1.426 -1.839", "H 0.940 -0.483 -2.441", "H -0.027 -0.547 2.331", "H -0.099 -2.059 2.681", "H -0.962 -1.611 0.585", "H -2.079 -1.431 -0.478"], "saddle 1": ["F 0.214 -0.655 -1.478", "Ge 0.287 -0.947 0.396", "F 0.486 -1.003 2.304", "Si -1.565 -2.497 0.391", "H -0.792 0.427 0.650", "F 1.503 -2.395 0.185", "O 1.585 2.524 -0.867", "O 1.754 0.243 0.389", "O -0.911 2.371 -0.429", "H -1.473 -3.481 1.507", "H -1.637 -3.275 -0.879", "H -2.862 -1.775 0.542", "H 0.077 2.522 -0.705", "H 1.733 1.635 -0.408", "H 2.040 0.359 1.308", "H 1.848 2.393 -1.791", "H -0.867 1.329 0.132", "H -1.420 2.226 -1.246"], "the products' complex": ["F 0.680 -1.004 -1.783", "Ge 0.777 -1.372 0.099", "F 1.090 -1.767 1.919", "Si -1.609 -1.465 0.201", "H -1.100 1.244 2.150", "F 1.749 -2.824 -0.331", "O 0.643 2.520 -0.260", "O 1.847 0.088 0.243", "O -0.375 1.374 -2.625", "H -2.067 -1.776 1.574", "H -2.053 -2.522 -0.741", "H -2.130 -0.149 -0.235", "H -0.101 1.897 -1.841", "H -0.030 2.637 0.427", "H 2.193 0.132 1.150", "H 1.076 1.659 -0.038", "H -0.555 0.847 2.503", "H -0.033 0.480 -2.413"], "saddle 2": ["F -2.116 2.373 0.171", "Ge -0.710 1.210 0.213", "F -1.581 0.234 -1.300", "Si 0.868 1.824 -1.495", "H -0.133 1.687 1.600", "F -1.512 -0.204 1.133", "O 1.341 -0.713 0.324", "O -0.202 -2.017 -1.627", "O 0.129 -1.656 2.724", "H 1.264 0.673 -2.340", "H 0.261 2.863 -2.374", "H 2.085 2.407 -0.867", "H 1.114 -1.105 1.192", "H 0.907 -1.302 -0.333", "H -0.713 -2.761 -1.274", "H -0.805 -1.235 -1.560", "H 0.374 -1.158 3.518", "H -0.572 -1.119 2.294"], "intermediate 2": ["F -0.687 1.164 -1.110", "Ge 1.019 0.242 -0.774", "F 1.240 1.763 0.364", "Si 0.030 -1.559 -2.054", "H 2.339 -0.316 -0.132", "F 1.812 1.180 -2.169", "O 1.218 0.982 2.910", "O -0.014 -0.645 1.050", "O -2.538 0.326 0.576", "H -1.289 -1.977 -1.506", "H 0.912 -2.763 -2.060", "H -0.182 -1.160 -3.474", "H 1.296 1.466 2.055", "H 0.611 1.511 3.449", "H 0.339 -0.199 1.857", "H -0.977 -0.422 1.027", "H -1.996 0.713 -0.154", "H -3.133 -0.306 0.144"], "saddle 3": ["F -1.611 1.701 -1.948", "Ge -0.086 1.209 -0.909", "F 0.866 1.231 -2.519", "Si -1.412 1.132 1.113", "H -0.471 -0.433 -1.451", "F 0.351 3.029 -0.714", "O 1.551 0.646 -0.065", "O -0.318 -2.361 -0.348", "O 1.416 -1.555 1.335", "H -2.282 -0.078 1.128", "H -2.303 2.322 1.216", "H -0.579 1.092 2.349", "H 1.518 -0.667 0.861", "H 2.246 0.552 -0.734", "H -0.403 -1.328 -0.963", "H 0.100 -3.006 -0.945", "H 0.373 -2.136 0.387", "H 1.043 -1.349 2.207"]}, "run_times": ["search by a learned potential (OrbMol-v2) plus a model of solvation, 2 runs (10 to 18 atoms): 170 to 956 s each on 16 vCPUs (AMD EPYC, Intel Xeon).", "convergence of saddles, with the descents to their ends, by B3LYP-D4 in C-PCM water, in PySCF, 4 runs (18 atoms): 399 to 655 s each on 8 vCPUs (AMD EPYC, Intel Xeon).", "relaxation of the lowest candidates by B3LYP-D4 in C-PCM water, in PySCF, 4 runs (18 atoms): 220 to 747 s each on 8 vCPUs (AMD EPYC).", "vibrations by B3LYP-D4 in C-PCM water, in PySCF, 8 runs (18 atoms): 224 to 311 s each on 16 vCPUs (AMD EPYC).", "search by a learned potential (OrbMol-v2) plus a model of solvation, 4 runs (2 to 8 atoms): 11 to 167 s each on 4 vCPUs (AMD EPYC).", "relaxation of the lowest candidates by B3LYP-D4 in C-PCM water, in PySCF, 5 runs (2 to 10 atoms): 12 to 149 s each on 4 vCPUs (AMD EPYC, Intel Xeon).", "vibrations by B3LYP-D4 in C-PCM water, in PySCF, 5 runs (2 to 10 atoms): 4 to 129 s each on 4 vCPUs (AMD EPYC, Intel Xeon).", "def2-TZVPD single points in PySCF, in four functionals in SMD water, and in ωB97M-V also in C-PCM and a vacuum, 13 runs (2 to 18 atoms): 5 to 459 s each on 4 vCPUs (AMD EPYC, Intel Xeon)."]}